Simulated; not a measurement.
{"formula": "CuGaI4", "space_group": "I-4", "property": "refractive index and optical absorption", "method": {"name": "r²SCAN+rVV10 by independent particles, moved to HSE06's gap, without excitons, local fields, phonons or spin–orbit coupling", "program": "dft", "known_error": "In our tests on 54 crystals with direct gaps over 1.2 eV, it missed the refractive index measured below the gap by 3% on average, while Abbe numbers were about a quarter too high, and absorption near the edge was often only half the measured."}, "notes": ["The onsets share the error of HSE06's gap. In our tests on 80 compounds of Cu or Ag, HSE06 missed the measured gap by 0.35 eV on average, and was usually too narrow.", "The remaining notes are on the crystal's structure and ground state.", "r²SCAN+rVV10 puts Cu's and Ag's filled d levels too high, so such a compound's gap is typically 1 to 2 eV too narrow, and can close.", "With spin–orbit coupling a gap in r²SCAN+rVV10 is usually too narrow, so it needn't be nearer the real one than the gap without."], "caution": "Some of these results are doubtful; see the notes after them.", "values": {"refractive_index_at_long_wavelengths": 2.2, "electronic_permittivity": 4.83, "refractive_index_at_589_nm": 2.33, "refractive_index_at_589_nm_by_polarisation": {"across c": 2.31, "along c": 2.37}, "birefringence_at_long_wavelengths": 0.035, "birefringence_at_589_nm": 0.059, "abbe_number": 10, "onset_of_direct_absorption_at_1_per_μm_eV": 2.94, "onset_above_band_gap_eV": 0.17, "onset_of_direct_absorption_at_10_per_μm_eV": 3.14, "direct_absorption_at_589_nm_per_μm": 0, "efficiency_of_an_ideal_solar_cell_0.5_μm_thick_by_direct_absorption_percent": 5.0}, "structure": {"cell": {"a": 6.07, "c": 11.472}, "sites": [["Cu", "2a", 0, 0, 0], ["Ga", "2c", 0, 0.5, 0.25], ["I", "8g", 0.2439, 0.2492, 0.3772]], "relaxed_in": "r²SCAN+rVV10", "starting_structure": "a measured one from the Crystallography Open Database"}, "ground_state": {"method": "r²SCAN+rVV10", "program": "dft", "energy_above_hull_meV_per_atom": 0, "magnetic_order": "none"}, "notes_on_the_results": {"notes": ["Every transition is moved up by 0.87 eV, which makes the least direct gap 2.92 eV, as in HSE06. The band gap in HSE06 is 2.76 eV, and without phonons nothing is absorbed between the two.", "The transition across r²SCAN+rVV10's least direct gap, at Γ, is allowed: its Kane energy 2|p|²/m is 2.28 eV, as a mean over polarisations (2.0 across c and 2.9 along c). That is summed over the 3 transitions within about 0.03 eV of the lowest.", "The polarisations' onsets lie close together: their spread, from where one reaches 1 per μm to where all do, is 0.02 eV.", "Up to 10 eV, the mean ε₂, smoothed, has peaks of 3.3 at 3.3 eV, 5.5 at 5.4 eV and 8.3 at 7.8 eV.", "Sunlight (AM1.5G) offers 3.4 mA/cm² above the band gap of 2.76 eV, of which a film 500 nm thick on a mirror, with no reflection at its front, absorbs 2.2 by direct transitions. With only the radiative loss of a perfect absorber with that gap, a film's efficiency would be 5.0%.", "Spin–orbit coupling, which is left out, narrows the least direct gap by 0.29 eV, and may move the onsets by as much. The Abbe number would be lower, with the edge so near to blue light."]}, "run_times": {"this_property": ["HSE06 single point with band energies (6 atoms, 4×4×4 k-mesh, bands at 2 k-points): 32 s on 16 vCPUs (AMD EPYC).", "r²SCAN+rVV10 single point with independent-particle optics, 2 runs (6 atoms, 75 k-points): 28 s (1 k-point for the optics, 13 empty bands) and 1.9 min (37 empty bands) on 4 vCPUs (AMD EPYC).", "Together these used 18 vCPU-minutes."]}}